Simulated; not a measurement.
{"material": "amorphous Si₆₈H₃₂ at 1.885 g/cm³", "family": "covalent amorphous films", "design": {"base": "Si", "second": "H", "second_percent": 32, "third": null, "third_percent": 0, "fourth": null, "fourth_percent": 0, "packing": 87}, "nominal_atomic_percent": {"H": 32.0, "Si": 68.0}, "method": "One cell of this glass, which learned potentials quenched from the melt and DFT then relaxed. One cell's values scatter about the glass's. Springs hindered gas molecules from forming while it was hot, and where there is Si they also hinder any O from bonding to C or H. The density is an input. So fast a quench leaves far more dangling bonds than a real film has, and the composition may really crystallise or unmix. VASP then calculated the cells in r²SCAN+rVV10 at one k-point, without spin. A cell counts as relaxed if no force is over 0.15 eV/Å. A learned potential proposes how the ions follow a strain or a field, and directions in which it slides are pinned. That can leave one cell's modulus a fifth too high. The moduli are Voigt's averages, an upper bound. Neighbours are counted within 0.4 Å of the sum of their covalent radii but not across four-membered rings, and their means are over the atoms other than hydrogen. The mean bond length averages each kind of bond's median, and leaves out bonds to hydrogen. The formation energy is from the elements' crystals and molecules, whose runs had their own cutoff and k-meshes, with no correction. The electrons' responses are plain r²SCAN's. The spectrum is of independent electrons on a finer mesh, with the empty bands raised by HSE06's shift. The index is at 633 nm, from ε∞ in a finite field, with that spectrum's dispersion. A defect's absorption can pull a cell's index below √ε∞.", "check_against_measurements": {"summary": "Against measurements on deposited films, at their measured densities, this method's mean error, and its root-mean-square error in a change, were: Young's modulus 15% high and 31% (9 cases, and 4 with no value); index 31% high and 76% (10 cases, and 7 with no value); dielectric constant κ 4% low and 23% (13 cases, and 1 with no value). Over amorphous materials of all sorts, they were 1% high and 2% for 50 bond lengths, and 1% high and 13% for 53 coordination numbers. The index did no better than predicting no change. No formation energy or thermal conductivity was compared.", "properties": {"Young's modulus": {"bar": "missed, with an error in a change of 31%, against a bar of 22% and 143% for predicting no change", "least_change_taken_as_resolved": "37%"}, "dielectric constant κ": {"bar": "missed, with an error in a change of 23%, against a bar of 15% and 40% for predicting no change", "least_change_taken_as_resolved": "27%"}, "mean bond length": {"bar": "missed, with an error in a change of 2.7% among films, against a bar of 2% and 22% for predicting no change", "least_change_taken_as_resolved": "4%"}, "mean coordination number": {"bar": "missed, with an error in a change of 13% (15% among films), against a bar of 10% and 69% for predicting no change", "least_change_taken_as_resolved": "17%"}}, "failed": {"refractive index": "an error in a change of 76%, against a bar of 3.5% and 18% for predicting no change"}}, "caution": "Some of these results are doubtful; see the notes after them.", "atoms_in_the_cell": {"H": 42, "Si": 89}, "density_g_per_cm3": 1.885, "youngs_modulus_gpa": 62.842, "mean_coordination": 4.0, "mean_bond_length_angstrom": 2.345, "formation_energy_ev_per_atom": 0.179, "pressure_gpa": 0.779, "bulk_modulus_gpa": 39.813, "shear_modulus_gpa": 25.402, "electronic_dielectric_constant": 9.016, "hse06_gap_between_levels_at_gamma_ev": 1.274, "failures": [], "structure_from_the_learned_potential": {"cubic_cell_side_angstrom": 13.083, "positions_angstrom": {"H": [[2.479, 9.393, 5.954], [1.645, 0.453, 5.887], [12.644, 8.587, 9.764], [5.79, 9.379, 2.591], [2.883, 6.086, 4.17], [2.587, 11.284, 7.498], [6.881, 8.531, 12.143], [4.423, 12.814, 2.085], [4.64, 10.036, 4.788], [3.25, 0.855, 11.836], [10.936, 9.999, 10.784], [4.753, 2.197, 7.659], [1.752, 9.173, 8.215], [0.984, 10.803, 11.657], [0.334, 10.055, 3.926], [4.933, 8.384, 6.415], [2.304, 6.803, 8.535], [2.995, 11.762, 4.99], [2.342, 2.239, 3.013], [1.604, 8.012, 4.001], [4.087, 1.211, 5.65], [2.882, 11.116, 1.794], [0.609, 1.439, 2.566], [1.237, 0.206, 10.806], [4.326, 13.038, 7.735], [5.463, 7.335, 2.611], [3.349, 8.889, 1.049], [5.417, 9.376, 8.335], [3.745, 6.827, 11.779], [5.883, 4.56, 10.868], [12.072, 11.677, 4.147], [0.938, 12.735, 1.513], [3.73, 4.993, 10.676], [1.703, 0.78, 8.262], [1.852, 8.076, 12.486], [6.808, 6.501, 12.372], [1.026, 2.304, 0.998], [4.814, 1.075, 9.758], [3.711, 6.353, 7.318], [4.817, 12.182, 12.684], [2.048, 2.632, 6.789], [5.515, 7.025, 9.414]], "Si": [[12.246, 11.881, 8.782], [10.305, 6.325, 10.019], [8.646, 8.435, 1.43], [12.254, 1.553, 2.892], [0.903, 8.96, 3.097], [6.059, 1.257, 10.556], [8.719, 3.336, 11.607], [6.694, 6.738, 8.541], [7.973, 9.12, 11.333], [5.67, 5.63, 5.244], [3.395, 3.17, 3.509], [8.827, 1.9, 0.389], [7.261, 2.782, 1.813], [8.476, 2.046, 3.746], [12.545, 2.632, 9.949], [7.416, 11.997, 2.592], [2.338, 6.702, 12.238], [7.913, 0.921, 9.165], [6.407, 3.378, 11.607], [6.991, 11.011, 10.455], [12.367, 7.738, 1.918], [1.07, 5.997, 8.394], [12.662, 10.646, 6.742], [12.832, 3.99, 11.802], [0.669, 5.924, 10.807], [11.379, 4.494, 0.693], [4.928, 1.737, 4.529], [4.46, 11.5, 4.967], [9.782, 5.345, 12.136], [9.748, 12.009, 12.44], [12.878, 0.373, 10.481], [9.788, 7.642, 5.052], [11.689, 0.273, 12.556], [9.879, 5.152, 2.497], [0.52, 10.255, 12.973], [8.938, 12.202, 10.244], [7.223, 9.641, 2.888], [7.745, 8.815, 5.1], [12.089, 2.987, 4.693], [8.002, 6.464, 0.176], [10.256, 7.424, 2.797], [7.345, 0.486, 6.941], [0.041, 5.549, 2.155], [12.139, 7.57, 10.734], [9.1, 12.281, 6.063], [9.746, 9.078, 8.085], [11.452, 12.459, 3.046], [9.998, 3.78, 4.324], [11.447, 8.518, 6.568], [10.507, 10.688, 9.528], [5.238, 3.01, 0.489], [7.366, 4.416, 6.157], [1.27, 1.385, 6.979], [3.901, 5.046, 6.643], [12.752, 12.081, 1.065], [8.541, 7.73, 9.543], [10.976, 3.059, 8.318], [1.55, 3.237, 13.058], [2.255, 9.828, 1.409], [6.994, 4.387, 8.412], [6.294, 10.577, 8.273], [11.926, 8.632, 12.83], [3.476, 3.618, 10.175], [4.787, 3.558, 8.248], [12.071, 1.749, 6.657], [1.808, 10.109, 7.061], [11.111, 2.13, 0.886], [9.449, 5.417, 5.938], [9.754, 9.661, 12.84], [2.109, 5.26, 0.991], [5.315, 12.845, 3.28], [5.374, 12.267, 7.01], [6.174, 7.569, 6.322], [9.213, 12.859, 3.771], [7.884, 12.815, 0.431], [8.194, 10.261, 6.84], [6.105, 12.512, 12.007], [10.84, 5.314, 7.846], [1.309, 3.939, 9.371], [11.318, 12.632, 6.79], [8.819, 3.009, 9.289], [4.16, 4.569, 1.841], [12.584, 6.392, 6.706], [2.432, 4.834, 4.861], [6.994, 2.243, 5.477], [7.632, 5.058, 1.957], [0.123, 5.051, 4.634], [3.447, 2.295, 12.147], [5.699, 5.908, 2.95]]}}, "structure_relaxed_by_dft": {"cubic_cell_side_angstrom": 13.083, "positions_angstrom": {"H": [[2.51, 9.377, 5.9], [1.655, 0.564, 5.76], [12.626, 8.646, 9.782], [5.75, 9.405, 2.576], [2.904, 6.116, 4.188], [2.635, 11.218, 7.508], [6.882, 8.513, 12.095], [4.468, 12.838, 2.068], [4.653, 10.043, 4.768], [3.256, 0.807, 11.885], [10.958, 10.035, 10.797], [4.797, 2.166, 7.634], [1.708, 9.087, 8.149], [0.951, 10.816, 11.675], [0.323, 10.025, 3.928], [4.898, 8.378, 6.395], [2.405, 6.683, 8.491], [2.995, 11.783, 4.983], [2.34, 2.231, 3.035], [1.55, 7.961, 4.012], [4.086, 1.197, 5.649], [2.859, 11.107, 1.862], [0.591, 1.467, 2.554], [1.273, 0.232, 10.838], [4.303, 13.039, 7.735], [5.424, 7.358, 2.652], [3.364, 8.895, 1.043], [5.456, 9.35, 8.328], [3.736, 6.845, 11.771], [5.856, 4.534, 10.867], [12.117, 11.699, 4.173], [0.953, 12.724, 1.543], [3.652, 4.969, 10.656], [1.743, 0.698, 8.171], [1.832, 8.076, 12.552], [6.794, 6.471, 12.366], [0.924, 2.352, 0.988], [4.822, 1.076, 9.756], [3.815, 6.342, 7.338], [4.815, 12.192, 12.699], [2.061, 2.689, 6.834], [5.509, 7.08, 9.39]], "Si": [[12.268, 11.892, 8.804], [10.318, 6.332, 10.036], [8.628, 8.43, 1.434], [12.232, 1.565, 2.882], [0.878, 8.922, 3.092], [6.064, 1.253, 10.56], [8.729, 3.348, 11.587], [6.688, 6.757, 8.521], [7.98, 9.121, 11.3], [5.67, 5.603, 5.239], [3.386, 3.176, 3.531], [8.822, 1.907, 0.375], [7.279, 2.797, 1.803], [8.495, 2.045, 3.747], [12.526, 2.598, 9.949], [7.435, 11.997, 2.611], [2.322, 6.712, 12.219], [7.914, 0.919, 9.166], [6.414, 3.371, 11.613], [6.979, 11.02, 10.459], [12.338, 7.724, 1.894], [1.123, 5.954, 8.401], [12.681, 10.664, 6.744], [12.892, 4.035, 11.717], [0.671, 5.999, 10.741], [11.344, 4.494, 0.679], [4.935, 1.746, 4.542], [4.462, 11.507, 4.953], [9.779, 5.362, 12.157], [9.738, 12.004, 12.436], [12.903, 0.354, 10.518], [9.788, 7.662, 5.061], [11.686, 0.258, 12.575], [9.861, 5.13, 2.495], [0.515, 10.253, 12.994], [8.932, 12.196, 10.234], [7.191, 9.635, 2.881], [7.733, 8.829, 5.103], [12.078, 2.994, 4.692], [7.975, 6.461, 0.191], [10.234, 7.406, 2.806], [7.326, 0.491, 6.945], [0.028, 5.532, 2.123], [12.13, 7.615, 10.749], [9.104, 12.301, 6.094], [9.769, 9.088, 8.087], [11.469, 12.452, 3.066], [9.989, 3.803, 4.352], [11.472, 8.52, 6.574], [10.512, 10.698, 9.537], [5.243, 3.011, 0.502], [7.378, 4.424, 6.165], [1.297, 1.408, 6.94], [3.917, 5.028, 6.659], [12.764, 12.078, 1.093], [8.556, 7.73, 9.516], [10.976, 3.06, 8.308], [1.53, 3.227, 13.037], [2.257, 9.815, 1.427], [6.973, 4.405, 8.417], [6.293, 10.579, 8.272], [11.898, 8.653, 12.838], [3.457, 3.563, 10.192], [4.781, 3.518, 8.254], [12.082, 1.757, 6.652], [1.831, 10.064, 7.028], [11.093, 2.148, 0.876], [9.453, 5.443, 5.973], [9.734, 9.666, 12.832], [2.102, 5.256, 0.967], [5.338, 12.869, 3.283], [5.354, 12.267, 7.011], [6.145, 7.568, 6.299], [9.233, 12.859, 3.789], [7.889, 12.82, 0.444], [8.205, 10.275, 6.856], [6.105, 12.515, 12.024], [10.864, 5.328, 7.865], [1.302, 3.845, 9.359], [11.317, 12.647, 6.822], [8.802, 3.027, 9.266], [4.143, 4.573, 1.843], [12.628, 6.397, 6.724], [2.446, 4.856, 4.874], [7.003, 2.259, 5.478], [7.606, 5.079, 1.99], [0.131, 5.055, 4.631], [3.434, 2.249, 12.197], [5.671, 5.924, 2.962]]}}, "notes_on_the_results": {"known_limit": "A later test found that the cells of amorphous Si₆₈H₃₂ at 1.885 g/cm³ (a packing of 87) have partly unmixed. On average, Si is 88% of the atoms in a cell's richer half and 51% in the other, where a random mix would give about 75% and 61%. The means over the cells may therefore depend on their size, and needn't be a uniform film's. "}, "run_times": ["melt and quenches on learned NEPs in LAMMPS, and an anneal on PET-MAD-S 1.6, 6 runs (131 to 132 atoms): 3,021 to 3,714 s each on 4 vCPUs (Intel Xeon).", "r²SCAN+rVV10 relaxation in VASP, 6 runs (131 to 132 atoms): 345 to 877 s each on 16 vCPUs (AMD EPYC, Intel Xeon).", "r²SCAN response to a field in VASP, with no result, 3 runs: 47 to 68 s each on 16 vCPUs (AMD EPYC, Intel Xeon).", "r²SCAN+rVV10 elastic constants in VASP, 5 runs (131 atoms): 547 to 1,745 s each on 16 vCPUs (AMD EPYC, Intel Xeon).", "HSE06 levels in VASP, 4 runs (131 atoms): 91 to 720 s each on 16 vCPUs (AMD EPYC).", "r²SCAN optical spectrum in VASP, 4 runs (131 atoms): 366 to 469 s each on 16 vCPUs (AMD EPYC, Intel Xeon).", "r²SCAN response to a field in VASP (131 atoms): 1,344 s on 16 vCPUs (AMD EPYC).", "r²SCAN response to a field in VASP (again, by damped steps, as the Born charges had missed their sum rule) (131 atoms): 1,950 s on 16 vCPUs (Intel Xeon).", "r²SCAN+rVV10 force constants in VASP (131 atoms): 376 s on 16 vCPUs (Intel Xeon).", "r²SCAN+rVV10 elastic constants in VASP, with no result: 596 s on 16 vCPUs (Intel Xeon)."]}